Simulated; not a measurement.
{"film": "CuAl2", "face": "θ-CuAl₂(001)", "precursor": "Cu(dmap)2", "co_reactants": ["AlH3(N(CH3)3)"], "abbreviations": {"Hdmap": "1-dimethylamino-2-propanol, C5H13NO", "dmap": "1-dimethylamino-2-propoxide, C5H12NO"}, "about": "A calculated cycle of thermal atomic layer deposition (ALD), in growth on one face of the film itself, so it says nothing of nucleation on another material. Its values are calculated, and use a measurement only where they say so. The precursor and the process may never have been tried, and volatility wasn't calculated. * marks an adsorbed species, (g) a gas and (s) a solid. Formulas show which atoms are joined, and no multiple bonds.", "caveat": "In rev-vdW-DF2's tests of this slab with Cl, CO and an adatom, a finer k-mesh than the energies' moved an energy of adsorption by up to 0.07 eV (5.8%), a wider cell (where the site was the same) by 0.02 eV (1.8%), and more held layers by 0.10 eV (8.0%), where the percentages are of those energies' mean size. The film is taken to be this form of the crystal, though it may grow in another, or be amorphous.", "series": ["Thermal ALD on θ-CuAl₂(001) with AlH3(N(CH3)3), in which the metal's precursor changes", "Thermal ALD on θ-CuAl₂(001) from Cu(dmap)2, in which the co-reactant changes", "Thermal ALD from Cu(dmap)2 and AlH3(N(CH3)3), in which the film or its face changes"], "conditions": "Cu(dmap)2 at 10 Pa for 2 s, then AlH3(N(CH3)3) at 100 Pa for 10 s, each followed by 5 s in vacuum.", "method": {"slab": "The slab was cut from the crystal at rev-vdW-DF2's lattice (a = 6.044, c = 4.870 Å), and is 7.1 Å thick, with its lowest 55% of atoms held and Al outermost. In rev-vdW-DF2 it had the lowest surface energy of 29 endings of 9 low-index faces that aren't polar, each in its smallest cell, at chemical potentials midway between those of the film's equilibria with its two neighbouring solids.", "dft": "Plane-wave PAW DFT in our DFT code. Each adsorbed fragment and each step was calculated alone on a slab about 11 to 14 Å wide. Learned potentials proposed poses and paths, and rev-vdW-DF2 gave the structures and the adsorbates' harmonic vibrations. r²SCAN+rVV10, optB88-vdW and RPBE are single points on those. optB88-vdW is close kin to rev-vdW-DF2, so their agreement shows little. RPBE has no dispersion, and can leave a molecule unbound on those structures, which acts as a false barrier to its landing, so its kinetics means little for bulky precursors.", "network": "The steps were listed by rule: the loss of each ligand, the scissions of small fragments, chosen transfers of H and of ligands, and the ways to volatile products. A step outside that list may be faster. A metal complex or silane that any of our cycles doses is taken only in the pose in which it lands, even where a step makes it on the face. Some have a form that is lower by 0.2 to about 2 eV, so such a step can be far too slow. A larger ligand breaks down only by the one or two routes that a rough search with the learned potential PET-MAD found easiest, and takes H in one order. That choice matters: for one Ru precursor, adding other cycles' carbon fragments cut the growth 7 to 600 times, and the precursor's own deposition thousands of times. The co-reactant by itself runs on all this cycle's steps, which depend on the precursor's ligands, so its own deposit, and whether growth counts as self-limited, can differ greatly between cycles on one face.", "rates": "Harmonic transition-state theory, on the adsorbates' own modes less a saddle's lowest, with those under 50 cm⁻¹ raised to that, and ideal gases with their full entropy. There's no tunnelling, and equivalent paths count once. Diffusion and a molecule's landing in its adsorbed state are assumed to have no barrier. An atom joins or leaves a solid, with no barrier, as a bare adatom. On a flat face a lone one usually lies well above the solid, so the last ligand may leave more easily at a real step or island. A metal atom can also do so with one of the face's O, as at a kink, and in a further run with one halogen. Either can give etching, which may or may not be real. Where DFT's layers of a compound film's own elements, or of Al or Zn, gather into islands, atoms also pass straight between those and the solids, which can speed etching as well as growth, though a step's values are a lone adatom's. Other atoms first have to leave theirs.", "simulation": "Our own mean-field rate equations, with 15 sites a nm² and nothing fitted to measurements, ran from the clean face for up to 100 cycles. Residues can go on building up for thousands, so even a growth that isn't marked as still changing may later fall, or stop. By-products never return, one with a metal, Si or B but no C or H leaves no faster than its vapour pressure in that functional allows (where it isn't also a reactant, and the calculated solids and 100 Pa of O2 can make it up; RPBE's is often many powers of ten above the others', and can give false etching), and the face keeps its structure. In a cycle, residues stay on top and block the face, and a solid that their chemical potentials favour is only noted. The precursor was also run by itself, on the steps that all its cycles on this face share, and once more with its metal's carbides, nitrides, oxides and phosphides free to grow and one atomic layer of the film within reach. Any carbon of its own can also become graphite, with no barrier, in a third such run, and in no other. In those three its own O, and its N except on a nitride, are crowded as its other fragments are. No other solid has a surface of its own, so the model can miss the growth of an oxide that ends a real window. The cycles ended sooner only where they repeated exactly, or were very slow to integrate. Any others are marked as still changing if their deposit varied by over 5% plus 0.005 atoms a nm² in the last 30, unless they swing. A swing's mean can depend on the time steps. The metal and each calculated compound of the film's two elements can grow, with no barrier to nucleation or to mixing, though a bare metal atom reaches a compound only through its pure solid, and one atomic layer of the earlier film can react in each cycle, or in the whole of a reactant's run by itself. Many windows rest on that depth. Bare foreign adatoms that are under 1e-20 a site name no solid, unless the face also holds islands of them, or bare carbon chains.", "crowding": "A fragment's binding weakens as in DFT's layers of it, or of one with the same two or more atoms other than H, and steeply beyond the densest, which a small cell can make too sharp for a large ligand. Any other, and NH3, is raised by the layer's spreading pressure times its van der Waals footprint, and if it's volatile by at most its binding. Any attraction in DFT's layers is left out, unless single atoms gather into islands. A gas with a calculated vapour pressure counts as volatile above 1e-4 Pa, a sharp switch that can itself start or stop the growth. Only this cycle's own layers lend their curves, so another cycle on this face may crowd the same fragment differently. A molecule that may lie on top of the layer takes almost no room, so one that evaporates slowly can pile up past a layer. A metal complex's saddle is raised as its reactants are, and any other by the mean of its two sides. There are no hydrogen bonds between unlike species, so NH3 and H2O are hindered too much. In 5678 of our rev-vdW-DF2 calculations of a fragment or a saddle in a layer of another, made after this rule was chosen, the mean rise was 0.52 eV, and 0.80 eV by this rule, whose mean error was 0.50 eV (77% of the rises' mean size). 40% of those layers were of O, CO, Cl or F, and 75% on pure metals. A full layer can jam, since a step's products need their whole size in it, which can give a false lack of growth. Growth can be very sensitive to those sizes: making one residue 7% smaller cut one cycle's a hundredfold, and giving fragments that differ only in H their own sizes, in place of one, moved some onsets by over 200 K, in several functionals alike. The model also assumes that H crowds only H, that bare metal atoms crowd only each other, that a co-reactant's own O, N, halogen, Si, B, Al or Zn species crowd only each other (but for O beside a halide or oxide precursor), and that all the rest crowd each other. In DFT's layers those groups do crowd each other. The assumption stands in for a real layer's defects and for reactions on top of it, so the groups' amounts can add up to more than a real face holds. One further run has a single group. Where a layer was calculated in two cells, and its lone fragment binds more strongly in the wider one than in the narrower, that gain is left out, as is any smaller repulsion. Once off its Al, the alane's amine is crowded with the precursor's residues, on its own layer's curve, but is raised by at most its binding."}, "checks_against_measurements": ["This model missed our pass mark against published processes (70% of each outcome right, and temperatures within 50 K, better than guessing their median and 75% in order). So did an earlier version, whose cases guided its changes. It ran at its own doses, on flat faces, and is fitted to no case, but wasn't built blind to any. Growth counted, self-limited or not, at any temperature that the paper tried, unless one foreign solid stayed favoured. The figures are rev-vdW-DF2's. Its new cases are too few for a pass. Of 6 processes that grew the metal, it grew it in 3, but all of those are just old cases with one more dose. In 6 that grew an oxide or a nitride, it grew no metal, but nothing else either. For 7 precursors, its temperatures of decomposition were a mean 219 K from the published ones (42% of the absolute temperature; +162 K with its sign), or 120 K (23%; +40 K) if their carbon can become graphite, against 85 K for guessing their median. Many of the published ones are only upper bounds, and one is disputed. On the old cases, which are no test of the changes, it grew the metal in 19 of the 24 that did (RPBE in 4, and rev-vdW-DF2 in 2 if every adsorbate crowds every other), and wrongly in 3 of the 11 that didn't. It was off by 78 K (16%; +58 K) in 18 lowest reported temperatures of growth, against 47 K for guessing, and by 267 K (50%; +255 K) in 8 of decomposition, or 126 K (24%; +37 K) with graphite, against 86 K. Temperatures outside 50 to 650 °C count as those ends, and without graphite 9 of the 15 precursors didn't decompose below 650 °C. Most of the processes that grew the metal burn the ligands of Ru, Rh or Ir, and none confirms the model's growth from a chloride, or of a silicide or an aluminide.", "Against the tabulated enthalpies of 26 whole reactions of 12 precursors (halides, carbonyls and RuO₄), for each molecule of precursor, the mean absolute error was 1.57 eV (47% of the mean size) in rev-vdW-DF2, 1.59 (47%) in r²SCAN+rVV10, 1.94 (57%) in optB88-vdW and 1.76 (52%) in RPBE. Every one was too far uphill in every method, so the methods' spread doesn't show this error. VASP repeated three of them in all but RPBE, and was a further 0.05 to 0.36 eV uphill (2% to 13% of the error). In rev-vdW-DF2, 93 differences between them of over 0.3 eV (5.1 on average) were 15% off, and 95% had the right sign. So rev-vdW-DF2 missed our pass mark (0.5 eV and 15%). For 3 that burn two precursors' ligands, the mean absolute error was 5.53 eV (8.9% of the mean size) in rev-vdW-DF2, 4.46 (7.1%) in r²SCAN+rVV10, 5.67 (9.1%) in optB88-vdW and 4.88 (7.8%) in RPBE. So rev-vdW-DF2 missed our pass mark (the same).", "Against 15 barriers of small molecules on Ru, Rh, Ir and NiAl, derived from measurements (three are those of functionals that match molecular beams, one of them RPBE), the mean absolute error was 0.41 eV (46% of the mean size) in rev-vdW-DF2, 0.50 (55%) in r²SCAN+rVV10, 0.35 (39%) in optB88-vdW and 0.16 (18%) in RPBE. On average rev-vdW-DF2 put the 7 from the gas 0.56 eV (77%) too low, the 5 splittings on the surface 0.29 eV (31%) too low and the 3 recombinations 0.28 eV (22%) too high. In rev-vdW-DF2, 29 differences between them of over 0.2 eV (0.87 on average) were 58% off, and 86% had the right sign. So rev-vdW-DF2 missed our pass mark (0.2 eV and 25%, with differences under 50% off and 85% right in sign). RPBE met it. Trends between faces are barely tested. No measured case had a halogen, a precursor or a large ligand, or was on Mo or a silicide.", "Against 9 binding energies of H, O and small molecules on Ru, Rh and Ir, derived from measurements, the mean absolute error was 0.33 eV (29% of the mean size) in rev-vdW-DF2, 0.49 (43%) in r²SCAN+rVV10, 0.33 (29%) in optB88-vdW and 0.29 (25%) in RPBE. In rev-vdW-DF2, all of them were too strong. RPBE's error is mostly that of NH₃ and two alkanes, which it binds too weakly or not at all. In rev-vdW-DF2, 7 differences between them of over 0.2 eV (0.61 on average) were 25% off, and 100% had the right sign. So rev-vdW-DF2 missed our pass mark (0.2 eV and 25%, with differences under 50% off and 85% right in sign). Trends between faces are barely tested. No measured case had a halogen, a precursor or a large ligand, or was on Mo or a compound."], "this_network": {"fragments": 91, "steps": {"with a saddle": 142, "dropped, since a fragment of theirs falls apart by itself": 1}, "layers": 20}, "how_steps_are_given": "Each functional's list is the reaction energy and the barrier (electronic, in eV), and log10 of the rate constant per second at 200, 300 and 400 °C. All are for the bare face, and count from reactants that lie apart, so crowding changes them. A rate is the constant times each reactant's coverage, and a landing's is for one site at its dose's pressure. The bonds and the prefactor are rev-vdW-DF2's, and the prefactor goes with the electronic barrier at 300 °C. The lists of fastest steps rank only scissions, chosen transfers and desorption, and not additions or most other reverse steps, which may be faster.", "cycle": {"simulation": "rev-vdW-DF2's at 200 °C", "outcome": "the cycles deposit an excess of the co-reactant's metal, off the film's composition, with solid C favoured; the co-reactant by itself, from the clean face, goes on depositing its own metal", "its last cycle's balance for each Cu atom, to two figures, without traces but with side reactions, which an endless supply of gas can make huge": "Cu(dmap)2(g) + 960000 AlH3(N(CH3)3)(g) → 0.034 Cu2Al3(s) + 0.91 CuAl2(s) + 0.024 CuAl(s) + 960000 Al(s) + 2 AlH2(dmap)(g) + 0.19 AlH3(g) + 960000 N(CH3)3(g) + 1.4e+06 H2(g)", "route": "One closed route along that cycle's net flows, for one unit of CuAl2. Others run beside it, so its net reaction needn't be the balance.", "net": {"reaction": "Cu(dmap)2(g) + 4 AlH3(N(CH3)3)(g) → CuAl2(s) + 2 AlH2(dmap)(g) + 4 N(CH3)3(g) + 4 H2(g)", "electronic energy, and free energy at 200, 300 and 400 °C with each gas at 1 bar, in eV": {"rev-vdW-DF2": [-3.49, -6.74, -7.37, -8.0], "r²SCAN+rVV10": [-3.28, -6.54, -7.16, -7.8], "optB88-vdW": [-2.98, -6.24, -6.87, -7.5], "RPBE": [-4.2, -7.46, -8.08, -8.71]}, "agreement": "The functionals agree on the sign at 300 °C, where they differ by up to 1.21 eV, or 16% of its mean size.", "by_other_methods": {"about": "Enthalpy at 298 K, partly from measurement. The gases and the solid's free atoms are in each method, in Gaussians, with rev-vdW-DF2's vibrations. The atoms condense by their elements' measured enthalpies of sublimation (CRC Handbook, 2000), and a compound forms from its elements in rev-vdW-DF2. It has no spin–orbit coupling, whose lowering of a heavy atom would put deposition further downhill. No rate or simulation uses it. Against the tabulated enthalpies of 12 reductions of gaseous halides and oxides by H₂, the mean absolute error was 0.46 eV (20% of the mean size) in ωB97M-V, 0.55 (23%) in ωB97M(2) and 0.35 (15%) in CCSD(T). So ωB97M-V missed our pass mark (0.5 eV and 15%). On the 26 reactions by which the slabs' methods were checked, the mean absolute error was 0.72 eV (21% of the mean size) in ωB97M-V, 0.85 (25%) in ωB97M(2) and 0.32 (9.4%) in CCSD(T). On the 3 that burn ligands, the mean absolute error was 1.68 eV (2.7% of the mean size) in ωB97M-V, 1.68 (2.7%) in ωB97M(2) and 0.32 (2.1%) in CCSD(T) (on the 1 that gave a value). No scored case had Rh or Ir.", "enthalpy_at_25_°C_eV": {"ωB97M-V": -3.07, "ωB97M(2)": -3.02}}}, "doses": [{"dose": "Cu(dmap)2", "sum": "2 Al(s) + Cu(dmap)2(g) + 2 Al* → CuAl2(s) + 2 Al(dmap)*", "steps": [{"step": "Cu(dmap)2(g) → Cu(dmap)2*", "rev-vdW-DF2": [-4.84, 0.0, 3.7, 3.7, 3.6], "r²SCAN+rVV10": [-5.05, 0.0, 3.7, 3.7, 3.6], "optB88-vdW": [-5.02, 0.0, 3.7, 3.7, 3.6], "RPBE": [-2.65, 0.0, 3.7, 3.7, 3.6]}, {"step": "Cu(dmap)2* → Cu(dmap)* + dmap*", "rev-vdW-DF2": [-0.98, 0.18, 10.7, 11.0, 11.2], "r²SCAN+rVV10": [-1.18, 0.24, 10.1, 10.5, 10.8], "optB88-vdW": [-0.94, 0.15, 11.0, 11.3, 11.5], "RPBE": [-1.08, 0.06, 12.0, 12.1, 12.2], "bonds_at_the_saddle": "Cu–O 3.23 Å", "log10_prefactor": 12.6}, {"step": "Cu(dmap)* → Cu* + dmap*", "rev-vdW-DF2": [-0.16, 0.44, 8.3, 9.0, 9.6], "r²SCAN+rVV10": [-0.23, 0.41, 8.6, 9.3, 9.8], "optB88-vdW": [-0.22, 0.37, 9.0, 9.6, 10.1], "RPBE": [-0.05, 0.42, 8.4, 9.2, 9.7], "bonds_at_the_saddle": "Cu–N 3.15 Å", "log10_prefactor": 12.9}, {"step": "Al(s) → Al*", "times": "2", "reaction_energy_eV": {"rev-vdW-DF2": 0.06, "r²SCAN+rVV10": 0.16, "optB88-vdW": 0.0, "RPBE": 0.04}}, {"step": "Al* + dmap* → Al(dmap)*", "times": "2", "note": "Its top is the highest of several saddles.", "rev-vdW-DF2": [0.23, -0.7, 1.7, 3.4], "r²SCAN+rVV10": [0.33, 1.41, -2.1, 0.5, 2.4], "optB88-vdW": [0.24, 1.3, -0.9, 1.5, 3.2], "RPBE": [0.02, 1.14, 0.8, 2.9, 4.4], "bonds_at_the_saddle": "Al–N 2.15 Å", "log10_prefactor": 12.9}, {"step": "Cu* → Cu(s)", "reaction_energy_eV": {"rev-vdW-DF2": -0.4, "r²SCAN+rVV10": -0.4, "optB88-vdW": -0.36, "RPBE": -0.32}}, {"step": "1/2 Cu(s) + Al* → 1/2 CuAl2(s)", "times": "2", "reaction_energy_eV": {"rev-vdW-DF2": -0.31, "r²SCAN+rVV10": -0.4, "optB88-vdW": -0.26, "RPBE": -0.27}}]}, {"dose": "AlH3(N(CH3)3)", "sum": "4 AlH3(N(CH3)3)(g) + 2 Al(dmap)* → 2 Al(s) + 2 AlH2(dmap)(g) + 2 Al* + 4 N(CH3)3(g) + 4 H2(g)", "steps": [{"step": "AlH3(N(CH3)3)(g) → AlH3(N(CH3)3)*", "times": "4", "rev-vdW-DF2": [-1.75, 0.0, 4.9, 4.9, 4.9], "r²SCAN+rVV10": [-2.0, 0.0, 4.9, 4.9, 4.9], "optB88-vdW": [-1.72, 0.0, 4.9, 4.9, 4.9], "RPBE": [-1.04, 0.0, 4.9, 4.9, 4.9]}, {"step": "AlH3(N(CH3)3)* → AlH2(N(CH3)3)* + H*", "times": "4", "rev-vdW-DF2": [0.32, 0.65, 6.9, 8.1, 8.9], "r²SCAN+rVV10": [0.43, 0.64, 7.0, 8.2, 9.0], "optB88-vdW": [0.31, 0.69, 6.5, 7.8, 8.6], "RPBE": [0.25, 0.66, 6.9, 8.0, 8.9], "bonds_at_the_saddle": "Al–H 2.58 Å", "log10_prefactor": 13.8}, {"step": "AlH2(N(CH3)3)* → AlH(N(CH3)3)* + H*", "times": "4", "rev-vdW-DF2": [0.28, 0.53, 7.8, 8.8, 9.5], "r²SCAN+rVV10": [0.39, 0.51, 8.1, 9.0, 9.7], "optB88-vdW": [0.25, 0.44, 8.8, 9.6, 10.2], "RPBE": [0.19, 0.53, 7.9, 8.8, 9.5], "bonds_at_the_saddle": "Al–H 4.13 Å", "log10_prefactor": 13.5}, {"step": "AlH(N(CH3)3)* → Al(N(CH3)3)* + H*", "times": "4", "rev-vdW-DF2": [0.16, 0.38, 8.9, 9.6, 10.1], "r²SCAN+rVV10": [0.27, 0.51, 7.5, 8.4, 9.1], "optB88-vdW": [0.13, 0.26, 10.2, 10.7, 11.0], "RPBE": [0.04, 0.39, 8.8, 9.5, 10.0], "bonds_at_the_saddle": "Al–H 2.49 Å", "log10_prefactor": 12.9}, {"step": "Al(dmap)* + H* → AlH(dmap)*", "times": "2", "rev-vdW-DF2": [-0.39, 0.22, 9.7, 10.1, 10.4], "r²SCAN+rVV10": [-0.52, 0.23, 9.7, 10.1, 10.4], "optB88-vdW": [-0.36, 0.2, 10.0, 10.3, 10.6], "RPBE": [-0.29, 0.32, 8.7, 9.3, 9.7], "bonds_at_the_saddle": "Al–H 3.08 Å", "log10_prefactor": 12.1}, {"step": "AlH(dmap)* + H* → AlH2(dmap)*", "times": "2", "rev-vdW-DF2": [-0.32, 0.32, 9.8, 10.3, 10.7], "r²SCAN+rVV10": [-0.4, 0.32, 9.8, 10.3, 10.7], "optB88-vdW": [-0.32, 0.35, 9.4, 10.1, 10.5], "RPBE": [-0.27, 0.4, 9.0, 9.7, 10.2], "bonds_at_the_saddle": "Al–H 3.40 Å", "log10_prefactor": 13.2}, {"step": "AlH2(dmap)* → AlH2(dmap)(g)", "times": "2", "rev-vdW-DF2": [2.26, 2.26, -4.3, -0.3, 2.5], "r²SCAN+rVV10": [2.53, 2.53, -7.2, -2.6, 0.5], "optB88-vdW": [2.3, 2.3, -4.7, -0.6, 2.2], "RPBE": [1.16, 1.16, 7.3, 9.3, 10.7], "log10_prefactor": 19.6}, {"step": "Al(N(CH3)3)* → Al* + N(CH3)3*", "times": "4", "rev-vdW-DF2": [-0.18, 0.43, 9.2, 9.9, 10.4], "r²SCAN+rVV10": [-0.17, 0.54, 8.0, 8.9, 9.6], "optB88-vdW": [-0.19, 0.41, 9.4, 10.1, 10.5], "RPBE": [0.09, 0.45, 8.9, 9.7, 10.2], "bonds_at_the_saddle": "Al–N 3.31 Å", "log10_prefactor": 13.7}, {"step": "N(CH3)3* → N(CH3)3(g)", "times": "4", "rev-vdW-DF2": [0.98, 0.98, 7.3, 8.9, 10.0], "r²SCAN+rVV10": [1.06, 1.06, 6.4, 8.1, 9.3], "optB88-vdW": [1.04, 1.04, 6.6, 8.3, 9.5], "RPBE": [0.21, 0.21, 13.0, 13.1, 13.1], "log10_prefactor": 17.5}, {"step": "2 H* → H2*", "times": "4", "rev-vdW-DF2": [0.13, 0.76, 5.3, 6.6, 7.6], "r²SCAN+rVV10": [0.1, 0.66, 6.5, 7.6, 8.4], "optB88-vdW": [0.22, 0.9, 3.9, 5.5, 6.6], "RPBE": [0.07, 0.81, 4.8, 6.2, 7.2], "bonds_at_the_saddle": "H–H 1.10 Å", "log10_prefactor": 13.3}, {"step": "H2* → H2(g)", "times": "4", "rev-vdW-DF2": [0.05, 0.05, 11.3, 11.2, 11.2], "r²SCAN+rVV10": [0.05, 0.05, 11.3, 11.3, 11.2], "optB88-vdW": [0.06, 0.06, 11.2, 11.1, 11.1], "RPBE": [-0.01, 0.0, 12.0, 11.8, 11.6], "log10_prefactor": 11.7}, {"step": "Al* → Al(s)", "times": "2", "reaction_energy_eV": {"rev-vdW-DF2": -0.06, "r²SCAN+rVV10": -0.16, "optB88-vdW": 0.0, "RPBE": -0.04}}]}]}, "competing_reactions": {"fastest_steps_of_each_reactant_and_ligand": {"Cu(dmap)2*": [{"step": "Cu(dmap)2* → Cu(dmap)* + dmap*", "values": "as above"}, {"step": "Cu(dmap)2* → Cu(CH3N(CH3)CH2C(CH3)O)(dmap)* + H*", "rev-vdW-DF2": [0.27, 1.51, 0.1, 2.6, 4.3], "r²SCAN+rVV10": [0.46, 1.81, -3.1, -0.1, 2.0], "optB88-vdW": [0.16, 1.43, 0.9, 3.2, 4.9], "RPBE": [0.36, 1.34, 1.8, 4.0, 5.5], "bonds_at_the_saddle": "C–H 1.97 Å", "log10_prefactor": 15.8}, {"step": "Cu(dmap)2* + H* → Cu(dmap)* + Hdmap*", "rev-vdW-DF2": [0.29, -0.3, 2.1, 3.7], "r²SCAN+rVV10": [0.24, 1.25, 0.0, 2.3, 3.9], "optB88-vdW": [0.46, 1.43, -1.9, 0.7, 2.6], "RPBE": [0.0, 1.27, -0.1, 2.2, 3.8], "bonds_at_the_saddle": "Cu–O 2.75 Å, O–H 1.23 Å", "log10_prefactor": 13.3}, {"step": "Cu(dmap)2* → Cu(dmap)2(g)", "rev-vdW-DF2": [4.84, 4.84, -31.0, -22.2, -16.0], "r²SCAN+rVV10": [5.05, 5.05, -33.2, -24.0, -17.6], "optB88-vdW": [5.02, 5.02, -32.8, -23.7, -17.3], "RPBE": [2.65, 2.65, -7.6, -2.9, 0.4], "log10_prefactor": 20.4}], "AlH3(N(CH3)3)*": [{"step": "AlH3(N(CH3)3)* → AlH2(N(CH3)3)* + H*", "values": "as above"}, {"step": "AlH3(N(CH3)3)* → AlH3* + N(CH3)3*", "rev-vdW-DF2": [0.2, 0.82, 5.8, 7.2, 8.1], "r²SCAN+rVV10": [0.29, 0.97, 4.1, 5.8, 7.0], "optB88-vdW": [0.2, 0.81, 5.8, 7.2, 8.2], "RPBE": [0.35, 0.73, 6.7, 7.9, 8.8], "bonds_at_the_saddle": "Al–N 3.39 Å", "log10_prefactor": 14.3}, {"step": "AlH3(N(CH3)3)* → AlH3(N(CH3)3)(g)", "rev-vdW-DF2": [1.75, 1.75, -0.1, 3.0, 5.1], "r²SCAN+rVV10": [2.0, 2.0, -2.8, 0.8, 3.3], "optB88-vdW": [1.72, 1.72, 0.2, 3.2, 5.3], "RPBE": [1.04, 1.04, 7.4, 9.2, 10.4], "log10_prefactor": 18.4}], "dmap*": [{"step": "dmap* → CH3CHCH2N(CH3)CH3* + O*", "rev-vdW-DF2": [-1.3, 1.02, 3.7, 5.5, 6.7], "r²SCAN+rVV10": [-1.19, 1.15, 2.4, 4.4, 5.8], "optB88-vdW": [-1.41, 0.94, 4.5, 6.2, 7.3], "RPBE": [-1.37, 1.02, 3.8, 5.5, 6.8], "bonds_at_the_saddle": "C–O 2.05 Å", "log10_prefactor": 14.4}, {"step": "dmap* → CH3N(CH3)CH2CH(CH2)O* + H*", "rev-vdW-DF2": [0.26, 1.63, -2.4, 0.3, 2.2], "r²SCAN+rVV10": [0.37, 1.64, -2.5, 0.2, 2.1], "optB88-vdW": [0.15, 1.68, -2.9, -0.1, 1.9], "RPBE": [0.32, 1.72, -3.4, -0.5, 1.5], "bonds_at_the_saddle": "C–H 1.62 Å", "log10_prefactor": 14.6}, {"step": "dmap* → CH3N(CH3)CH2C(CH3)O* + H*", "rev-vdW-DF2": [0.34, 1.79, -4.1, -1.1, 1.0], "r²SCAN+rVV10": [0.48, 1.96, -5.9, -2.6, -0.2], "optB88-vdW": [0.25, 1.78, -4.0, -1.0, 1.1], "RPBE": [0.44, 1.78, -4.0, -1.0, 1.1], "bonds_at_the_saddle": "C–H 2.15 Å", "log10_prefactor": 14.6}], "N(CH3)3*": [{"step": "N(CH3)3* → N(CH3)3(g)", "values": "as above"}, {"step": "N(CH3)3* → CH3N(CH2)CH3* + H*", "rev-vdW-DF2": [0.21, 1.46, -1.1, 1.3, 3.0], "r²SCAN+rVV10": [0.3, 1.49, -1.4, 1.0, 2.8], "optB88-vdW": [0.12, 1.51, -1.7, 0.8, 2.6], "RPBE": [0.28, 1.57, -2.3, 0.3, 2.1], "bonds_at_the_saddle": "C–H 1.51 Å", "log10_prefactor": 14.1}]}, "the_precursor_alone": {"about": "One dose and purge of the precursor on the clean face at 400 °C, in rev-vdW-DF2's simulation.", "gases_given_off_less_taken_up_per_nm2": {"Cu(dmap)2(g)": -9.0, "CH3CHCH2(g)": 9.0, "CH3NCH2(g)": 8.7, "H2(g)": 6.9, "CH3CHCHN(CH3)CH3(g)": 4.6, "Hdmap(g)": 1.0, "CH3N(CH3)CH2CHCH2(g)": 0.54}, "left_on_each_nm2": {"O*": 14, "Al(dmap)*": 2.5, "Al*": 0.58, "Cu*": 0.22, "N*": 0.07}, "one_of_its_routes": "11/7 CuAl2(s) + Cu(dmap)2(g) → 2/7 Cu9Al4(s) + 2 Al(dmap)*", "steps": [{"step": "Cu(dmap)2(g) → Cu(dmap)2*", "values": "as above"}, {"step": "Cu(dmap)2* → Cu(dmap)* + dmap*", "values": "as above"}, {"step": "Cu(dmap)* → Cu* + dmap*", "values": "as above"}, {"step": "Cu* → Cu(s)", "values": "as above"}, {"step": "9/14 CuAl2(s) → 1/14 Cu9Al4(s) + Al*", "times": "1.062", "reaction_energy_eV": {"rev-vdW-DF2": 0.19, "r²SCAN+rVV10": 0.25, "optB88-vdW": 0.14, "RPBE": 0.15}}, {"step": "Al* + dmap* → Al(dmap)*", "times": "2", "values": "as above"}, {"step": "9/4 Cu(s) + Al* → 1/4 Cu9Al4(s)", "times": "4/9", "reaction_energy_eV": {"rev-vdW-DF2": -0.75, "r²SCAN+rVV10": -0.91, "optB88-vdW": -0.67, "RPBE": -0.72}}, {"step": "2 CuAl2(s) → Cu2Al3(s) + Al*", "times": "4/9", "reaction_energy_eV": {"rev-vdW-DF2": 0.22, "r²SCAN+rVV10": 0.17, "optB88-vdW": 0.11, "RPBE": 0.2}}, {"step": "9/19 Cu2Al3(s) → 2/19 Cu9Al4(s) + Al*", "times": "0.9383", "reaction_energy_eV": {"rev-vdW-DF2": 0.17, "r²SCAN+rVV10": 0.29, "optB88-vdW": 0.15, "RPBE": 0.12}}]}, "by_thermodynamics": {"about": "Each reactant's most favourable overall reaction by itself or with the film, whatever its rate, among the calculated solids and this network's gases, by rev-vdW-DF2's free energy at 300 °C.", "Cu(dmap)2": {"reaction": "53/3 CuAl2(s) + Cu(dmap)2(g) → 2/3 Al2O3(s) + 10/3 Al4C3(s) + 56/3 CuAl(s) + 2 AlN(s) + 12 H2(g)", "electronic energy, and free energy at 200, 300 and 400 °C with each gas at 1 bar, in eV": {"rev-vdW-DF2": [-14.65, -22.4, -23.42, -24.47], "r²SCAN+rVV10": [-16.7, -24.45, -25.47, -26.52], "optB88-vdW": [-17.44, -25.18, -26.21, -27.25], "RPBE": [-9.52, -17.27, -18.29, -19.34]}, "agreement": "The functionals agree on the sign at 300 °C, where they differ by up to 7.92 eV, or 34% of its mean size."}, "AlH3(N(CH3)3)": {"reaction": "4 CuAl2(s) + AlH3(N(CH3)3)(g) → Al4C3(s) + 4 CuAl(s) + AlN(s) + 6 H2(g)", "electronic energy, and free energy at 200, 300 and 400 °C with each gas at 1 bar, in eV": {"rev-vdW-DF2": [-2.93, -6.32, -6.81, -7.31], "r²SCAN+rVV10": [-3.4, -6.79, -7.28, -7.78], "optB88-vdW": [-3.58, -6.97, -7.46, -7.96], "RPBE": [-1.53, -4.92, -5.4, -5.91]}, "agreement": "The functionals agree on the sign at 300 °C, where they differ by up to 2.06 eV, or 31% of its mean size."}}, "decomposition_in_the_gas": {"method": "Single points in Gaussian bases in our DFT code, on PBE0-D3(BJ) structures, for the single steps that a search with the learned potential OrbMol-v2 found likeliest. Saddles have transition-state theory's rates, and bonds that break without one a ceiling, from rejoining at every collision. The rates are for 10 Pa of the vapour in 100 Pa of N2, and are forward ones alone, so less is lost where the products rejoin. Surfaces, chains and routes of several steps aren't counted, and can be far faster. Against 5 measured rates of silanes' and aluminium alkyls' eliminations at high pressure, the rates were off by a mean factor of 18.1 in ωB97M-V, 19.8 in PBE0-D3(BJ) and 86.0 in r²SCAN-D4. As free-energy barriers, in ωB97M-V, 8 differences between them of over 0.2 eV (0.68 on average) were 29% off, and 100% had the right sign. So ωB97M-V missed our pass mark (tenfold, with differences under 50% off and 85% right in sign). No transition metal's rate was checked, nor the slowing at low pressure. These rates aren't in the simulation.", "Cu(dmap)2": {"fastest_at_400_°C": "Cu(dmap)2 → CuH(dmap) + CH3N(CH3)CH2C(CH3)O", "log10 of the calculated channels' forward rate per second at 200, 300 and 400 °C": {"ωB97M-V": [-3.4, -0.4, 1.7], "PBE0-D3(BJ)": [-2.5, 0.4, 2.4], "r²SCAN-D4": [-1.3, 1.3, 3.2], "ωB97M(2)": [-3.2, -0.2, 1.9]}}, "AlH3(N(CH3)3)": {"fastest_at_400_°C": "AlH3(N(CH3)3) → AlH3 + N(CH3)3", "log10 of a ceiling on the calculated channels' forward rate per second at 200, 300 and 400 °C": {"ωB97M-V": [2.3, 4.2, 5.3], "PBE0-D3(BJ)": [2.3, 4.2, 5.3], "r²SCAN-D4": [2.0, 4.1, 5.2], "ωB97M(2)": [2.2, 4.2, 5.3], "CCSD(T)": [2.1, 4.1, 5.3]}}}}, "simulated_growth": {"about": "Simulated every 25 °C. Growth is the metal's atoms a nm² in the last cycle, and counts from 0.15. It's unlimited, as in chemical vapour deposition, if it's over 30 or if a dose of the precursor by itself still deposits over a quarter as much after 200 to 1,900 s of it, on the shared steps, which lack any traps or routes that this cycle's add. That deposit may then still be changing, by tenfold or more. What one reactant deposits otherwise is named at about that share, and etching is a net loss of the metal. Such rates assume an endless supply of gas. Self-limited growth needn't be saturated, since the cycle may clear the residues that stop a reactant by itself. A window is where growth is self-limited, the metal's share of the deposit is within 9 at.% of the film's, the precursor doesn't go on depositing with its residues, and no foreign solid is named. One is named only if it's favoured at the end of every dose (in unlimited growth, of the precursor's), among the elements and the incomplete set of compounds, nearly all binary, that were calculated. The face also has to hold over one atom a nm² of each of its foreign elements, even if only in whole ligands, so a solid may be favoured within a window too. Of several, the one that gains most for each of its atoms is named, though another may be more stable. All four functionals put every checked deposition from a halide, a carbonyl or RuO4 too far uphill, by about half of its enthalpy's mean size, so a lack of growth, or etching, may be false even where they agree.", "doubt": "As the precursor lands, a ligand already lets go of much of its hold on the metal, so its binding includes that, and its first barriers aren't those of the whole molecule. Whether a search finds such a form is partly chance, and can make similar precursors' binding differ by over 2 eV. The precursor's carbon has no sink in the model's main runs, so any that stays shuts the face, and limits the growth by assumption. A lack of deposition by the precursor alone, or a window's upper end, is therefore no sign that it's stable. In the other limit, if its carbon can also become graphite with no barrier, which may be too easy, the precursor alone still stops up to 650 °C in rev-vdW-DF2. Other residues, or fragments that don't reach bare C, can still shut the face, so that is no sign of stability either. No calculated solid limits how fast AlH3 can leave, so that volatility is assumed. At 175 °C in rev-vdW-DF2; 175 °C in optB88-vdW, where no growth is given, Cu starts to deposit within 200 more cycles, though perhaps not as the pure film. A functional was run so long at one temperature at most, so growth may start late at others too. Near or below the simulated amounts of dmap* and O*, DFT's layers rebuild the face or react, so their saturation is unsure, and a real face may go on reacting.", "rev-vdW-DF2": {"outcomes": {"50 to 125 °C": "no growth of CuAl2, with solid Al2O3 favoured; the co-reactant by itself, from the clean face, goes on depositing its own metal", "150 to 175 °C": "no growth of CuAl2, with solid C favoured; the co-reactant by itself, from the clean face, goes on depositing its own metal", "200 to 225 °C": "the cycles deposit an excess of the co-reactant's metal, off the film's composition, with solid C favoured; the co-reactant by itself, from the clean face, goes on depositing its own metal", "250 to 650 °C": "the cycles deposit an excess of the co-reactant's metal, off the film's composition, with solid Al2O3 favoured; the co-reactant by itself, from the clean face, goes on depositing its own metal"}, "°C": [100, 150, 200, 250, 300, 350, 400], "Cu in a cycle": [0, 0.041, 1.2, 1.1, 1.2, 1.2, 1.2], "Al in a cycle": [0, 0.065, 1200000, 6800000, 9400000, 10000000], "Cu from the precursor alone, with no sink for its carbon": [0, 0.007, 0.014, 0, 0, 0, 0], "Cu from the precursor alone, if its residues can form solids, and its carbon graphite, with no barrier": [0, 0.007, 0.014, 0, 0, 0, 0], "atoms from AlH3(N(CH3)3) alone, in one dose after a long exposure of the clean face": [120000, 1500000, 7900000, 12000000, 12000000, 11000000, 11000000], "still_changing_in_the_last_cycle": "175, 250 and 325 °C", "earlier_cycles_that_did_grow_where_the_last_doesn't,_if_ten_or_more": {"175 °C": 10}, "where_the_layer_swings_from_cycle_to_cycle_so_that_the_last_ones'_mean_is_given": "575 to 625 °C", "C left in broken ligands by its first dose": [0, 5.3, 3.6, 0, 0, 0.0098, 0.013], "at_175_°C_where_the_cycles_give_no_growth": {"left_on_each_nm2": {"O*": 14, "Al*": 11, "Al(dmap)*": 2.5, "CH*": 0.2}, "Cu in a cycle, as the mean of the last 20 of 200 more": 1.3, "most_limiting_step": "None was confirmed. Making AlH3(N(CH3)3)* → AlH2(N(CH3)3)* + H* ten times faster both ways raises the growth a few cycles later from 0.057 to 1.3, the most of 2 tried that pile up no residue, but that gain fades. Over the last 20 of 200 more cycles the mean growth is 1.3 with that haste, and 1.3 without. No other step was followed so long."}}, "r²SCAN+rVV10": {"outcomes": {"50 °C": "growth, off the film's composition, with solid Al2O3 favoured; a dose converts or removes nearly all of the main solid within reach, so the amounts may depend on that assumed depth; the co-reactant by itself, from the clean face, goes on depositing its own metal", "75 to 125 °C": "the cycles deposit an excess of the co-reactant's metal, off the film's composition, with solid Al2O3 favoured; the co-reactant by itself, from the clean face, goes on depositing its own metal", "150 °C": "the cycles deposit an excess of the co-reactant's metal, off the film's composition, with solid AlN favoured; the co-reactant by itself, from the clean face, goes on depositing its own metal", "175 to 300 °C": "the cycles deposit an excess of the co-reactant's metal, off the film's composition, with solid Al2O3 favoured; the co-reactant by itself, from the clean face, goes on depositing its own metal", "325 °C": "the cycles deposit an excess of the co-reactant's metal, with solid Al2O3 favoured; the co-reactant by itself, from the clean face, goes on depositing its own metal", "350 to 425 °C": "the cycles deposit an excess of the co-reactant's metal, off the film's composition, with solid Al2O3 favoured; the co-reactant by itself, from the clean face, goes on depositing its own metal", "450 °C": "the cycles deposit an excess of the co-reactant's metal, with solid Al2O3 favoured; the co-reactant by itself, from the clean face, goes on depositing its own metal", "475 to 650 °C": "the cycles deposit an excess of the co-reactant's metal, off the film's composition, with solid Al2O3 favoured; the co-reactant by itself, from the clean face, goes on depositing its own metal"}, "°C": [100, 150, 200, 250, 300, 350, 400], "Cu in a cycle": [2.4, 2.1, 1.3, 1.2, 0.8, 0.25], "Al in a cycle": [100000, 920000, 5600000, 9600000, 10000000], "Cu from the precursor alone, with no sink for its carbon": [0, 0.0062, 0.023, 0, 0, 0, 0], "Cu from the precursor alone, if its residues can form solids, and its carbon graphite, with no barrier": [0, 0.0062, 0.023, 0, 0, 0, 0], "atoms from AlH3(N(CH3)3) alone, in one dose after a long exposure of the clean face": [12000000, 210000, 11], "still_changing_in_the_last_cycle": "125 to 175, 275 and 350 to 500 °C", "C left in broken ligands by its first dose": [0, 1.6, 5.6, 3.5, 0, 0, 0]}, "optB88-vdW": {"outcomes": {"50 to 100 °C": "no growth of CuAl2, with solid Al2O3 favoured; the co-reactant by itself, from the clean face, goes on depositing its own metal", "125 to 150 °C": "no growth of CuAl2, with solid AlN favoured; the co-reactant by itself, from the clean face, goes on depositing its own metal", "175 °C": "no growth of CuAl2, with solid C favoured; the co-reactant by itself, from the clean face, goes on depositing its own metal", "200 to 225 °C": "the cycles deposit an excess of the co-reactant's metal, off the film's composition, with solid C favoured; the co-reactant by itself, from the clean face, goes on depositing its own metal", "250 to 325 °C": "the cycles deposit an excess of the co-reactant's metal, off the film's composition, with solid Al2O3 favoured; the co-reactant by itself, from the clean face, goes on depositing its own metal", "350 to 375 °C": "the cycles deposit an excess of the co-reactant's metal, with solid Al2O3 favoured; the co-reactant by itself, from the clean face, goes on depositing its own metal", "400 to 650 °C": "the cycles deposit an excess of the co-reactant's metal, off the film's composition, with solid Al2O3 favoured; the co-reactant by itself, from the clean face, goes on depositing its own metal"}, "°C": [100, 150, 200, 250, 300, 350, 400], "Cu in a cycle": [0, 0.026, 1.2, 1.2, 1.0, 0.051, 0.19], "Al in a cycle": [0, 0.032, 150000, 500000, 1300000, 2800000, 5000000], "Cu from the precursor alone, with no sink for its carbon": [0, 0.025, 0.01, 0, 0, 0, 0], "Cu from the precursor alone, if its residues can form solids, and its carbon graphite, with no barrier": [0, 0.025, 0.01, 0, 0, 0, 0], "atoms from AlH3(N(CH3)3) alone, in one dose after a long exposure of the clean face": [26000, 280000, 1300000, 4300000, 9500000, 24, 14], "still_changing_in_the_last_cycle": "150, 275 and 375 to 475 °C", "earlier_cycles_that_did_grow_where_the_last_doesn't,_if_ten_or_more": {"175 °C": 13}, "C left in broken ligands by its first dose": [0, 0, 3.3, 0, 0, 0.044, 0.02], "at_175_°C_where_the_cycles_give_no_growth": {"left_on_each_nm2": {"O*": 15, "Al*": 6.1, "Al(dmap)*": 2.4, "CH*": 0.75}, "Cu in a cycle, as the mean of the last 20 of 200 more": 1.2, "most_limiting_step": "None was confirmed. Making AlH3(N(CH3)3)* → AlH2(N(CH3)3)* + H* ten times faster both ways raises the growth a few cycles later from 0.025 to 1.2, the most of 11 tried that pile up no residue, but that gain fades. Over the last 20 of 200 more cycles the mean growth is 1.2 with that haste, and 1.2 without. No other step was followed so long."}}, "RPBE": {"outcomes": {"50 to 100 °C": "no growth of CuAl2, with solid Al2O3 favoured; the co-reactant by itself, from the clean face, goes on depositing its own metal", "125 to 225 °C": "the cycles deposit an excess of the co-reactant's metal, with solid Al2O3 favoured; the co-reactant by itself, from the clean face, goes on depositing its own metal", "250 to 650 °C": "the cycles deposit an excess of the co-reactant's metal, off the film's composition, with solid Al2O3 favoured; the co-reactant by itself, from the clean face, goes on depositing its own metal"}, "°C": [100, 150, 200, 250, 300, 350, 400], "Cu in a cycle": [0, 0.036, 0, 1.2, 0.25, 0.37, 0.39], "Al in a cycle": [0, 130000, 420000, 810000, 910000, 700000, 500000], "Cu from the precursor alone, with no sink for its carbon": [0, 0, 0, 0, 0, 0, 0], "Cu from the precursor alone, if its residues can form solids, and its carbon graphite, with no barrier": [0, 0, 0, 0, 0, 0, 0], "atoms from AlH3(N(CH3)3) alone, in one dose after a long exposure of the clean face": [16000, 130000, 420000, 810000, 910000, 700000, 500000], "still_changing_in_the_last_cycle": "275 to 300 and 375 to 475 °C", "C left in broken ligands by its first dose": [0, 0, 0, 0, 0, 0, 0.0075], "at_100_°C_where_the_cycles_give_no_growth": {"left_on_each_nm2": {"O*": 11, "Al*": 9.0, "Al(dmap)*": 2.5}, "most_limiting_step": "None was found within a few cycles, but making AlH3(N(CH3)3)* → AlH2(N(CH3)3)* + H* ten times faster both ways helps later. Over the last 20 of 200 more cycles the mean growth is 4.6e-05 with that haste, and 1.9e-05 without. No other step was followed so long."}}, "rev-vdW-DF2, if every adsorbate crowds every other": {"50 to 475 °C": "no growth of CuAl2, with solid Al2O3 favoured; the co-reactant by itself, from the clean face, goes on depositing its own metal", "500 to 650 °C": "no growth of CuAl2, with solid AlN favoured; the co-reactant by itself, from the clean face, goes on depositing its own metal"}}, "one_simulated_cycle": {"about": "Cycle 100 of rev-vdW-DF2's simulation at 200 °C, on each nm². Only the largest amounts are given.", "doses": [{"dose": "Cu(dmap)2", "gases_given_off_less_taken_up": {"Cu(dmap)2(g)": -1.2, "AlH2(dmap)(g)": 0.14, "CH3CHCHN(CH3)CH3(g)": 0.013}, "left_after_its_purge": {"O*": 13, "Al*": 11, "Al(dmap)*": 2.3, "CH2*": 0.89, "N*": 0.55, "CH*": 0.29}, "change_in_solids": {"Al(s)": -4.8, "CuAl2(s)": 1.1, "Cu2Al3(s)": 0.042, "CuAl(s)": 0.03}}, {"dose": "AlH3(N(CH3)3)", "gases_given_off_less_taken_up": {"H2(g)": 1800000, "N(CH3)3(g)": 1200000, "AlH3(N(CH3)3)(g)": -1200000, "AlH2(dmap)(g)": 2.3, "AlH3(g)": 0.24}, "left_after_its_purge": {"O*": 13, "Al*": 11, "CH2*": 1.1, "N*": 0.55, "NH*": 0.11}, "change_in_solids": {"Al(s)": 1200000}}], "atoms_still_piling_up_in_each_cycle": {"O": 0.015}}, "simulated_window_up_to_400_°C": {"rev-vdW-DF2": "none", "r²SCAN+rVV10": "none", "optB88-vdW": "none", "RPBE": "none", "agreement": "No functional has one.", "rev-vdW-DF2, if every adsorbate crowds every other": "none"}}